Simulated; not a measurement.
{"title": "A matched pair for the selective deposition of Mo: MoCl₅, with Si(nPr)(OMe)₃ as the inhibitor, on oxidised TiN and on SiO₂", "precursor": "MoCl₅ [molybdenum pentachloride]", "inhibitor": "Si(nPr)(OMe)₃ [trimethoxy(propyl)silane]", "co-reactant": "H₂ [hydrogen]", "series": ["Selective deposition: MoCl₅ [molybdenum pentachloride], after Si(nPr)(OMe)₃ [trimethoxy(propyl)silane], on two surfaces. The first is each member in turn, and the second is amorphous SiO₂ with 4.1 OH per nm²", "Selective deposition: MoCl₅ [molybdenum pentachloride], after each inhibitor, on two surfaces. The first is TiN(111), with a full layer of O in the places of the next N, and H on one O in three, and the second is amorphous SiO₂ with 4.1 OH per nm²"], "method": "Plane-wave PAW DFT, on periodic slabs. Learned potentials quenched any glass and proposed the poses and paths, and r²SCAN+rVV10 refined the lowest, so it gives the structures, bond lengths and charges. The other functionals' energies are single points on those structures, with hybrids only where the slab has a gap. A lower pose or path may exist, and only a few sorts of first reaction were searched. On a layer those were up to three sorts at what is left of the surface, and one attack on the inhibitor.", "known_errors": "Such calculations failed our test of whether they predict a measured selectivity. A kinetic rule, which we fixed beforehand, turned their energies into a call of growth on one surface, on the other, or with no selectivity. It was right for 22 of 50 published cases (44%), where always saying “no selectivity” is right for 25. Of the 25 selective cases it got 6 and had 3 backwards, and it called 9 of the other 25 selective. Where all the functionals agreed it was right for 19 of 38. On 24 further cases it got 11, as does that same guess. This tests the slabs, the energies and that rule together, and says nothing of any one energy's accuracy. The simpler comparisons of rates that are given here weren't tested themselves, and neither they nor the methods' agreement should be read as a forecast of whether or where a film grows. Each surface is one small, ideal patch, which is taken to stay as it is. A rate is that of the most reactive site that was found, however scarce, so a face with few such sites can seem as reactive as one with many. Steps, grain boundaries, dirt, later reactions, the precursor's decomposition in the gas and the growth of nuclei are left out, so a ratio of first steps' rates isn't a film's selectivity. This method's transition states missed our check against measurements: r²SCAN+rVV10 put 18 of 19, mostly of small molecules on silicon and metals, lower against the gas than experiments do, and was off by 0.38 eV on average (76% of their mean size, or 3.7 decades in a rate at 250 °C), and rev-vdW-DF2 by 0.30 eV (59%). A second check judged r²SCAN+rVV10's mean errors by pass marks that we fixed beforehand. Its measurements are mostly of small molecules, and its desorptions mostly of weakly bound ones, near 200 K. The 55 free-energy barriers to desorption from metals were 22% off, mostly too high, which passes, but is no better than guessing one value for all (rev-vdW-DF2 was 30% off, mostly too low, and misses). Without Au and Ag r²SCAN+rVV10's error is 32%, which would miss. The 31 on bare oxides and graphite were 18% off, which passes (rev-vdW-DF2 was 29% off, and misses). The 20 prefactors of desorption were 1.5 decades off, mostly too high, which only just passes, but is no better than guessing one value for all. The 16 free-energy barriers to a first reaction on metals were 26% off, mostly too low, which misses (rev-vdW-DF2 was 26% off, mostly too low, and misses). The 14 free-energy barriers to a layer's decomposition on metals were 51% off, mostly too high, which misses, and is no better than guessing one value for all (rev-vdW-DF2 was 50% off, and misses). The worst was four times too high, in a perfect layer that left its fragments no free site, and 3 more layers gave no value. The 10 chances that a precursor reacts at a collision were 4.2 decades off, too high in 8, which misses, and is no better than guessing one value for all (rev-vdW-DF2 was 4.0 decades off, too high in 8, and misses). About half of those references are our estimates from the dose that saturates a face, whereas the calculation is for its best site. The 12 chances that H₂ or CH₄ reacts at a collision with a metal were 1.6 decades off, too high in 12, which passes (rev-vdW-DF2 was 1.0 decades off, too high in 10, and passes). The 43 full layers' densities were 27% off, which misses. On metals the outcome was right for 42 of 43 molecules that react on heating, and 18 of 27 that leave whole, which misses. Another 5 of its slowest cases hadn't ended. No rate was checked for a precursor of Mo, Ru or Hf, on a native oxide, or for any precursor on a layer. Our oxidised TiN ends in a closed, ordered layer, in which each O is bonded to three Ti, with no terminal OH or open Ti. In r²SCAN+rVV10 at 250 °C, eight inhibitors reacted 3 to 26 decades more slowly on it than on our amorphous TiO₂, so a real, disordered oxide on TiN may be far more reactive. The SiO₂ slab isn't in its lowest form. The values here count from the slab as it was prepared, unless they say otherwise.", "definitions": "Energies are electronic ones, in eV, with no zero-point term. A binding energy, a top and a reaction energy count from the surface and the molecule apart, and are negative where they lie lower. A reaction's top is its highest saddle, or what stands in for one, and its products may lie higher still. Its barrier is that top above the whole molecule's bound state, as it's given. No barrier was searched between that state and the gas or a path's start, so the desorption barrier is taken as the binding's size. A reaction's values are those of the site where its path was followed, and its product may lie lower at another. A table of the fastest reaction's rates takes each method's own fastest at each temperature. But on a layer each reaction's way in from the gas was followed too, and gives the top where it's the harder step. A layer's loss counts from the intact layer, with any co-reactant apart. It's that of one of the better-held molecules, so a weaker one may go sooner, and the last ones later. A method that has no value for it is given r²SCAN+rVV10's in the fates. Those and the uptakes are a freshly dosed layer's, before any co-reactant. A star marks what is bound to the surface, and ·H a molecule or ligand that has taken up a hydrogen.", "rates": {"about": "Rates are by transition-state theory, from each named method's energies on r²SCAN+rVV10's structures, with a value for each temperature. The spread is the range of the methods' logarithms. rev-vdW-DF2 and optB88-vdW are close kin, so their agreement shows little. Gases are ideal, with their translation, rigid rotation, symmetry number and spin. Calculated vibrations are r²SCAN+rVV10's harmonic ones, of the whole molecule and of the surface's light atoms that it engages. A small imaginary one counts as real, and any under 50 cm⁻¹ is raised to that. Vibrations from the clean face are r²SCAN+rVV10's harmonic ones for the same sort of state without the inhibitor, so they leave out any entropy that crowding takes. Estimated vibrations come from a rule of ours, which turns a gas's rigid motions into soft vibrations and is fitted to calculated ones, so their prefactors are only typical ones. On 919 calculated states, most of them outside that fit, it misses the free energy's thermal part by 12% on average (about 13-fold in a rate at 280 °C), and by far more with bulky ligands, so it's shifted to match a like calculated state where there is one. Every site is taken to cover 0.2 nm², to match the calculated one, to ignore its neighbours and to trap each molecule that strikes it while it's empty. Desorption follows from that by detailed balance. “At once” marks a constant over kT/h, about 10¹³ s⁻¹, where this theory fails and no spread is given. A reaction's rate is how fast an unreacted site is converted for good, if that were its only reaction. A product can fall back until its by-product leaves, or until a further step uses it up, which is assumed to take a second. Only the time that a site spends unreacted is counted, so a rate can exceed that step's. A layer's group that leaves as a molecule counts as lost only once it's in the gas. The rate includes the wait for a molecule, so it can't exceed the collisions, and methods that all reach that limit may still differ on the barrier. Tunnelling, other conformers and a weakly bound molecule's free gliding are left out, so the spread isn't the whole error. These are single steps on an ideal face, and not rates of growth.", "celsius": [250, 400, 550], "pressures_Pa": {"precursor": 10, "inhibitor": 100, "co-reactant": 100}}, "surfaces": {"oxidised TiN": {"is": "TiN(111), with a full layer of O in the places of the next N, and H on one O in three", "note": "The full, ordered layer is an idealised ending.", "work_function_eV": {"r²SCAN+rVV10": 3.53}}, "SiO₂": {"is": "amorphous SiO₂ with 4.1 OH per nm²", "note": "This is one patch of 1.5 nm² of one glass, whose sites differ from each other and from other patches'. It has strained small rings, and hollows about 5 Å deep.", "slab's_band_edges_from_the_vacuum_eV": {"r²SCAN+rVV10": {"highest_filled": -8.15, "lowest_empty": -1.93}, "HSE06-D3(BJ)": {"highest_filled": -9.09, "lowest_empty": -1.75}}}}, "precursor_on_the_clean_surfaces": {"SiO₂": {"whole_molecule": {"held_by": "1 bond between its Mo and the face's O and 1 hydrogen bond between its Cl and the face's H", "shortest_distances_Å": {"its Mo to the face's O": 2.28, "its Cl to the face's H": 2.11}, "bader_charge_of_the_bound_molecule_e": -0.04, "binding_energy_eV": {"r²SCAN+rVV10": -1.08, "rev-vdW-DF2": -0.9, "optB88-vdW": -1.18, "HSE06-D3(BJ)": -1.15, "spread": "0.28 eV (26%)"}, "vibrations": "calculated", "desorption": {"log10_prefactor_per_second_at_400_C": 17.6, "log10_rate_constant_per_second": {"r²SCAN+rVV10": [8.3, 10.4, 11.7], "rev-vdW-DF2": [10.0, 11.7, 12.8], "optB88-vdW": [7.4, 9.7, 11.1], "HSE06-D3(BJ)": [7.6, 9.9, 11.3], "spread": [2.6, 2.0, 1.7]}}}, "fastest_reaction_by_r²SCAN+rVV10_at_400_C": {"equation": "O–H* + MoCl₅ → O–MoCl₄* + HCl", "doubts": ["Some of these results are doubtful; see the notes after them."], "sort": "exchange of its Cl with the face's O–H", "lengths_at_its_top_Å": {"O–H, parting": 1.83, "H–Cl, forming": 1.31, "Mo–O, forming": 1.96}, "reaction_energy_with_the_by_product_in_the_gas_eV": {"r²SCAN+rVV10": -0.2, "rev-vdW-DF2": -0.15, "optB88-vdW": -0.4, "HSE06-D3(BJ)": -0.35, "spread": "0.25 eV (125%)"}, "the_same_with_the_product_settled_to_a_lower_form_which_the_rates_do_not_use_eV": {"r²SCAN+rVV10": -0.67, "rev-vdW-DF2": -0.5, "optB88-vdW": -0.65, "HSE06-D3(BJ)": -0.72, "spread": "0.22 eV (33%)"}, "desorption_barrier_of_the_by_product_eV": {"r²SCAN+rVV10": 0.34, "rev-vdW-DF2": 0.31, "optB88-vdW": 0.4, "HSE06-D3(BJ)": 0.37, "spread": "0.09 eV (26%)"}, "vibrations": "calculated", "log10_prefactor_per_second_at_400_C": 13.3, "notes_on_the_results": {"doubts": ["Another proposed path, which might be lower, came to nothing in DFT."]}}, "other_reactions": [{"equation": "MoCl₅ → MoCl₄* + Cl*", "no_result": "DFT followed it, but its top, its product or its rate was unsound, so its values are left out. As calculated it wasn't clearly faster than those that are given, though it might be."}]}}, "inhibitor_on_the_clean_surfaces": {"oxidised TiN": {"cell": "0.93 nm², 112 atoms before the gas, 3×3 k-points and 540 eV", "doubts": ["Some of these results are doubtful; see the notes after them."], "whole_molecule": {"held_by": "2 hydrogen bonds between its O and the face's H", "shortest_distances_Å": {"its O to the face's H": 1.64}, "bader_charge_of_the_bound_molecule_e": 0.06, "binding_energy_eV": {"r²SCAN+rVV10": -1.26, "rev-vdW-DF2": -1.17, "optB88-vdW": -1.44, "spread": "0.27 eV (21%)"}, "vibrations": "calculated", "desorption": {"log10_prefactor_per_second_at_400_C": 19.1, "log10_rate_constant_per_second": {"r²SCAN+rVV10": [8.2, 10.6, 12.2], "rev-vdW-DF2": [9.0, 11.3, 12.7], "optB88-vdW": [6.4, 9.3, 11.1], "spread": [2.6, 2.0, 1.6]}}}, "fastest_reaction_by_r²SCAN+rVV10_at_400_C": {"equation": "O–H* + Si(nPr)(OMe)₃ → O–Si(nPr)(OMe)₂* + MeOH", "sort": "exchange of its OMe with the face's O–H", "lengths_at_its_top_Å": {"O–H, parting": 1.03, "Si–O, parting": 1.71, "H–O, forming": 1.41, "Si–O, forming": 2.06}, "reaction_energy_with_the_by_product_in_the_gas_eV": {"r²SCAN+rVV10": -0.77, "rev-vdW-DF2": -0.69, "optB88-vdW": -0.91, "spread": "0.22 eV (29%)"}, "desorption_barrier_of_the_by_product_eV": {"r²SCAN+rVV10": 0.61, "rev-vdW-DF2": 0.57, "optB88-vdW": 0.67, "spread": "0.10 eV (16%)"}, "vibrations": "calculated", "log10_prefactor_per_second_at_400_C": 9.4}, "notes_on_the_results": {"doubts": ["One of the face's protons moved to, or well towards, another atom under the bound molecule. The binding includes that, and no barrier to it was searched for."]}}, "SiO₂": {"whole_molecule": {"held_by": "2 hydrogen bonds between its O and the face's H", "shortest_distances_Å": {"its O to the face's H": 1.68}, "bader_charge_of_the_bound_molecule_e": 0.07, "binding_energy_eV": {"r²SCAN+rVV10": -1.42, "rev-vdW-DF2": -1.36, "optB88-vdW": -1.7, "HSE06-D3(BJ)": -1.54, "ωB97M-V": -1.47, "spread": "0.34 eV (24%)"}, "vibrations": "calculated", "desorption": {"log10_prefactor_per_second_at_400_C": 20.3, "log10_rate_constant_per_second": {"r²SCAN+rVV10": [7.8, 10.6, 12.4], "rev-vdW-DF2": [8.5, 11.1, 12.8], "optB88-vdW": [5.2, 8.5, 10.7], "HSE06-D3(BJ)": [6.7, 9.7, 11.6], "ωB97M-V": [7.4, 10.3, 12.1], "spread": [3.3, 2.6, 2.1]}}}, "fastest_reaction_by_r²SCAN+rVV10_at_400_C": {"equation": "O–H* + Si(nPr)(OMe)₃ → O–Si(nPr)(OMe)₂* + MeOH", "sort": "exchange of its OMe with the face's O–H", "lengths_at_its_top_Å": {"O–H, parting": 1.36, "Si–O, parting": 1.78, "H–O, forming": 1.08, "Si–O, forming": 2.09}, "reaction_energy_with_the_by_product_in_the_gas_eV": {"r²SCAN+rVV10": -0.9, "rev-vdW-DF2": -0.85, "optB88-vdW": -1.02, "HSE06-D3(BJ)": -1.0, "ωB97M-V": -0.91, "spread": "0.17 eV (19%)"}, "desorption_barrier_of_the_by_product_eV": {"r²SCAN+rVV10": 0.4, "optB88-vdW": 0.43, "HSE06-D3(BJ)": 0.33, "ωB97M-V": 0.39}, "vibrations": "calculated", "log10_prefactor_per_second_at_400_C": 12.0}}}, "inhibitor_layers": {"oxidised TiN": {"form": "a layer of SiC₅H₁₃O₂ from Si(nPr)(OMe)₃, held by Si–O bonds, in place of some of the face's H (Si(nPr)(OMe)₃ + H* → SiC₅H₁₃O₂* + CH₄O)", "molecules_in_the_cell": 3, "molecules_per_nm2": 1.8, "height_Å": 4.8, "bonds_to_the_face": {"Si–O": {"for_each_molecule": 1.0, "mean_Å": 1.66}}, "hydrogen_bonds": {"the face's O–H to its O": {"for_each_molecule": 1.3, "mean_Å": 1.71}}, "share_of_the_face_hidden_from_above": 0.82, "widest_opening_from_above_Å": 3.6, "widest_opening_with_one_missing_Å": 6.4, "face's_protons_left_in_the_cell": {"O–H": 4}, "energy_of_adding_the_first_eV": {"r²SCAN+rVV10": -0.8, "rev-vdW-DF2": -0.71, "optB88-vdW": -0.92, "spread": "0.21 eV (26%)"}, "loss_by_heat": {"equation": "C₅H₁₃O₂Si* + H* → C₃H₈ + C₂H₆O₂Si*", "doubts": ["Some of these results are doubtful; see the notes after them."], "reaction_energy_with_the_by_product_in_the_gas_eV": {"r²SCAN+rVV10": 0.55, "rev-vdW-DF2": 0.49, "optB88-vdW": 0.64, "spread": "0.15 eV (27%)"}, "vibrations": "calculated", "log10_rate_per_molecule_per_second": {"r²SCAN+rVV10": [-4.1, -0.2, 2.2], "rev-vdW-DF2": [0.1, 2.5], "optB88-vdW": [-4.0, -0.2, 2.3]}, "notes_on_the_results": {"doubts": ["A stretch of its way has no located saddle, and a higher one may lie there."]}}, "loss_by_H₂": {"equation": "C₅H₁₃O₃Si* + H₂ → C₅H₁₄O₃Si + H*", "reaction_energy_with_the_by_product_in_the_gas_eV": {"r²SCAN+rVV10": 2.56, "rev-vdW-DF2": 2.38, "optB88-vdW": 2.8, "spread": "0.42 eV (16%)"}, "vibrations": "calculated", "log10_rate_per_molecule_per_second": {"r²SCAN+rVV10": [-20.2, -14.8, -11.5], "rev-vdW-DF2": [-20.1, -14.8, -11.4], "optB88-vdW": [-20.6, -15.2, -11.7], "spread": [0.5, 0.4, 0.3]}}}, "SiO₂": {"form": "a layer of SiC₅H₁₃O₂ from Si(nPr)(OMe)₃, held by Si–O bonds, in place of some of the face's H (Si(nPr)(OMe)₃ + H* → SiC₅H₁₃O₂* + CH₄O)", "molecules_in_the_cell": 4, "molecules_per_nm2": 2.8, "height_Å": 4.7, "bonds_to_the_face": {"Si–O": {"for_each_molecule": 1.0, "mean_Å": 1.64}}, "hydrogen_bonds": {"the face's O–H to its O": {"for_each_molecule": 0.2, "mean_Å": 1.66}}, "share_of_the_face_hidden_from_above": 0.97, "widest_opening_from_above_Å": 0.7, "face's_protons_left_in_the_cell": {"O–H": 2}, "energy_of_adding_the_first_eV": {"r²SCAN+rVV10": -0.97, "rev-vdW-DF2": -0.94, "optB88-vdW": -1.12, "HSE06-D3(BJ)": -1.1, "ωB97M-V": -1.0, "spread": "0.18 eV (19%)"}, "loss_by_heat": {"equation": "C₅H₁₃O₂Si* + H* → C₃H₈ + C₂H₆O₂Si*", "doubts": ["The step C₅H₁₃O₂Si* + H* → C₃H₈ + C₂H₆O₂Si* uses up a cell's 2 remaining acidic H, so by itself it can take at most 2 of its 4 molecules, and only thins the layer.", "Some of these results are doubtful; see the notes after them."], "reaction_energy_with_the_by_product_in_the_gas_eV": {"r²SCAN+rVV10": -0.63, "rev-vdW-DF2": -0.66, "optB88-vdW": -0.49, "HSE06-D3(BJ)": -0.66, "ωB97M-V": -0.55, "spread": "0.17 eV (27%)"}, "vibrations": "calculated", "log10_rate_per_molecule_per_second": {"r²SCAN+rVV10": [-11.5, -6.1, -2.7], "rev-vdW-DF2": [-10.9, -5.7, -2.3], "optB88-vdW": [-11.9, -6.5, -3.0], "HSE06-D3(BJ)": [-12.1, -6.6, -3.1], "ωB97M-V": [-13.3, -7.5, -3.8], "spread": [2.4, 1.8, 1.5]}, "notes_on_the_results": {"doubts": ["A stretch of its way has no located saddle, and a higher one may lie there.", "The step C₅H₁₃O₃Si* + H* → C₅H₁₄O₃Si uses up a cell's 2 remaining acidic H, so by itself it can take at most 2 of its 4 molecules, and only thins the layer.", "The layer is crowded, in that its weakest molecule gains 0.3 eV less than a lone one in r²SCAN+rVV10. Any one molecule's loss can relieve that, so a fast loss may only thin the layer."]}}, "loss_by_H₂": {"equation": "C₅H₁₃O₂Si* + H₂ → C₅H₁₄O₂Si + H*", "doubts": ["Some of these results are doubtful; see the notes after them."], "reaction_energy_with_the_by_product_in_the_gas_eV": {"r²SCAN+rVV10": 2.1, "rev-vdW-DF2": 1.87, "optB88-vdW": 2.33, "HSE06-D3(BJ)": 1.99, "ωB97M-V": 2.19, "spread": "0.46 eV (22%)"}, "vibrations": "calculated", "log10_rate_per_molecule_per_second": {"r²SCAN+rVV10": [-22.1, -16.5, -12.9], "rev-vdW-DF2": [-21.6, -16.1, -12.6], "optB88-vdW": [-22.2, -16.6, -13.0], "HSE06-D3(BJ)": [-22.1, -16.5, -12.9], "ωB97M-V": [-22.9, -17.1, -13.5], "spread": [1.3, 1.0, 0.9]}, "notes_on_the_results": {"doubts": ["This is of H₂'s binding. No bound state of the whole molecule was found.", "The layer is crowded, in that its weakest molecule gains 0.3 eV less than a lone one in r²SCAN+rVV10. Any one molecule's loss can relieve that, so a fast loss may only thin the layer."]}}, "notes_on_the_results": {"doubts": ["By r²SCAN+rVV10 this form wouldn't be taken up in 100 s at 100 Pa and then stay for a second, between 100 and 300 °C, so the layer may not form."]}}}, "precursor_on_a_full_layer": {"oxidised TiN": {"note": "These take the layer as given, though r²SCAN+rVV10 doesn't show it to stay at 400 or 550 °C.", "cell": "1.62 nm², with 256 atoms in the slab and its layer, 2×2 k-points and a cutoff of 540 eV", "doubts": ["Some of these results are doubtful; see the notes after them."], "whole_molecule": {"held_by": "the charge that it has traded with the surface, with no bond or hydrogen bond, going by distances", "shortest_distances_Å": {"its Cl to an inhibitor's H": 2.57}, "height_of_its_Mo_above_the_undisturbed_layer's_highest_heavy_atom_Å": -0.6, "bader_charge_of_the_bound_molecule_e": -0.85, "binding_energy_eV": {"r²SCAN+rVV10": -2.08, "rev-vdW-DF2": -1.5, "optB88-vdW": -1.84, "spread": "0.58 eV (28%)"}, "vibrations": "estimated", "desorption": {"log10_prefactor_per_second_at_400_C": 16.8, "log10_rate_constant_per_second": {"r²SCAN+rVV10": [-1.9, 2.3, 5.0], "rev-vdW-DF2": [3.8, 6.7, 8.5], "optB88-vdW": [0.5, 6.5]}}}, "other_reactions": [{"equation": "O–[C₅H₁₃O₂Si]* + MoCl₅ → O–MoCl₄* + [C₅H₁₃O₂Si]Cl, where the inhibitor's group is in square brackets", "doubts": ["Some of these results are doubtful; see the notes after them."], "r²SCAN+rVV10": {"reaction_energy_with_the_by_product_in_the_gas_eV": -0.64}, "notes_on_the_results": {"doubts": ["Other bonds changed too, or an inhibitor was pushed up, and the energies include that."]}}], "notes_on_the_results": {"doubts": ["The bound precursor is partly or wholly an ion, with no bond to the face or the layer. Such ions repel, so this binding holds only for about one to a cell, and doesn't show that they would fill the sites. No hybrid checked that transfer of charge, which semilocal functionals tend to overstate."]}}, "SiO₂": {"note": "These take the layer as given, though r²SCAN+rVV10 doesn't show it to stay at 250 or 400 or 550 °C.", "not_searched": ["The clean face's reaction MoCl₅ → MoCl₄* + Cl* wasn't searched here."], "whole_molecule": {"held_by": "no bond or hydrogen bond, going by distances", "shortest_distances_Å": {"its Cl to an inhibitor's H": 2.76}, "height_of_its_Mo_above_the_undisturbed_layer's_highest_heavy_atom_Å": 1.6, "bader_charge_of_the_bound_molecule_e": -0.02, "binding_energy_eV": {"r²SCAN+rVV10": -0.54, "rev-vdW-DF2": -0.48, "optB88-vdW": -0.68, "HSE06-D3(BJ)": -0.62, "spread": "0.20 eV (37%)"}, "vibrations": "estimated", "desorption": {"log10_rate_constant_per_second": {"r²SCAN+rVV10": [12.7, "at once", "at once"], "rev-vdW-DF2": ["at once", "at once", "at once"], "optB88-vdW": [11.4, 12.6, "at once"], "HSE06-D3(BJ)": [11.9, 13.0, "at once"]}}}, "other_reactions": [{"equation": "O–H* + MoCl₅ → O–MoCl₄* + HCl", "doubts": ["Its way in between the inhibitors wasn't followed all the way from the gas, and may have a higher point."], "r²SCAN+rVV10": {"reaction_energy_with_the_by_product_in_the_gas_eV": 1.54}, "notes_on_the_results": {"doubts": ["In DFT its products didn't keep the equation's bonds while they lay together on the surface, so only their energy apart is given."]}}]}}, "precursor_on_a_layer_with_one_molecule_missing": {"oxidised TiN": {"note": "These take the layer as given, though r²SCAN+rVV10 doesn't show it to stay at 400 or 550 °C.", "cell": "1.62 nm², with 236 atoms in the slab and its layer, 2×2 k-points and a cutoff of 540 eV", "doubts": ["Some of these results are doubtful; see the notes after them."], "not_searched": ["No further reaction was searched, since in the learned potential the precursor reacts freely with the face itself."], "whole_molecule": {"held_by": "the charge that it has traded with the surface, with hydrogen bonding of its Cl to the face's H", "shortest_distances_Å": {"its Cl to the face's H": 1.92}, "height_of_its_Mo_above_the_undisturbed_layer's_highest_heavy_atom_Å": 0.1, "bader_charge_of_the_bound_molecule_e": -0.82, "binding_energy_eV": {"r²SCAN+rVV10": -2.48, "rev-vdW-DF2": -1.92, "optB88-vdW": -2.24, "spread": "0.56 eV (23%)"}, "vibrations": "estimated", "desorption": {"log10_prefactor_per_second_at_400_C": 16.8, "log10_rate_constant_per_second": {"r²SCAN+rVV10": [-5.6, -0.6, 2.6], "rev-vdW-DF2": [-0.3, 3.5, 5.9], "optB88-vdW": [-3.4, 1.2, 4.0], "spread": [5.3, 4.1, 3.3]}}}, "fastest_reaction_by_r²SCAN+rVV10_at_400_C": {"equation": "O–H* + MoCl₅ → O–MoCl₄* + HCl", "sort": "exchange of its Cl with the face's O–H", "lengths_at_its_top_Å": {"O–H, parting": 1.85, "H–Cl, forming": 1.32, "Mo–O, forming": 2.6}, "vibrations": "from the clean face and estimated", "log10_prefactor_per_second_at_400_C": 13.4}, "notes_on_the_results": {"doubts": ["The bound precursor is partly or wholly an ion, with no bond to the face or the layer. Such ions repel, so this binding holds only for about one to a cell, and doesn't show that they would fill the sites. No hybrid checked that transfer of charge, which semilocal functionals tend to overstate."]}}, "SiO₂": {"note": "These take the layer as given, though r²SCAN+rVV10 doesn't show it to stay at 250 or 400 or 550 °C.", "not_searched": ["The clean face's reaction MoCl₅ → MoCl₄* + Cl* wasn't searched here."], "whole_molecule": {"held_by": "bonding of its Mo to the face's O", "shortest_distances_Å": {"its Mo to the face's O": 2.37}, "height_of_its_Mo_above_the_undisturbed_layer's_highest_heavy_atom_Å": -2.2, "bader_charge_of_the_bound_molecule_e": -0.08, "binding_energy_eV": {"r²SCAN+rVV10": -1.16, "rev-vdW-DF2": -0.99, "optB88-vdW": -1.34, "HSE06-D3(BJ)": -1.22, "spread": "0.35 eV (30%)"}, "vibrations": "estimated", "desorption": {"log10_prefactor_per_second_at_400_C": 18.0, "log10_rate_constant_per_second": {"r²SCAN+rVV10": [7.3, 9.7, 11.2], "rev-vdW-DF2": [8.9, 10.9, 12.2], "optB88-vdW": [5.5, 8.3, 10.1], "HSE06-D3(BJ)": [6.7, 9.2, 10.8], "spread": [3.4, 2.6, 2.1]}}}, "fastest_reaction_by_r²SCAN+rVV10_at_400_C": {"equation": "O–H* + MoCl₅ → O–MoCl₄* + HCl", "sort": "exchange of its Cl with the face's O–H", "lengths_at_its_top_Å": {"O–H, parting": 1.52, "H–Cl, forming": 1.36, "Mo–O, forming": 1.9}, "vibrations": "calculated and from the clean face and estimated", "log10_prefactor_per_second_at_400_C": 13.2}, "other_reactions": [{"equation": "O–[C₅H₁₃O₂Si]* + MoCl₅ → O–MoCl₄* + [C₅H₁₃O₂Si]Cl, where the inhibitor's group is in square brackets"}]}}, "comparison": {"about": "These are calculated steps on ideal slabs, and no forecast of whether or where a film grows, even where the methods agree. A rule that we built on such steps called 22 of 50 published cases of selective deposition rightly (44%), where always saying “no selectivity” gets 25. What follows comes from the same states as the rates above. The precursor's uptake is how often an empty site gains it for at least a second. Where the bound molecule stays that long, every collision is assumed to count, less any that a calculated saddle before that state turns back. Otherwise it's the collisions times the chance of its likeliest reaction that leaves its central atom there. It has a range where a product can fall back or carry that atom off, or where the whole molecule, if it ignored its neighbours, would fill most sites but leaves within a second, as the further step that uses that state up takes a second or no time. Where r²SCAN+rVV10 has a by-product leave within that second, its calculated exit is the further step, and gives no range. By our own criterion the inhibitor stays where a lone molecule takes the layer's form within 100 s at 100 Pa, and then can't return to the gas within a second. A form that loses an H to a metal, or an acidic one to a bare metallic nitride's N or a metal's adsorbed O (whose hop to the metal is assumed), stays instead unless it's over 0.2 eV uphill in free energy, with that H adsorbed or gone as H₂ at 0.1 Pa, and always where we lack the H's energy. The layer is then taken to be complete, unless heat removes one of its molecules, or takes one over the top of a scission on a metal (other than a β hydrogen's), within a second, which may only thin it, and the precursor then has no rate. Nor has it where a form that wouldn't last crosses such a top, or loses one of two fragments other than H, sooner than it returns to the gas. Otherwise, where no form stays the surface is taken to be clean, though a few molecules may still break there, and where only another form does, whose layer wasn't calculated, the precursor has no rate. A layer is full by our own cut-off on what a further molecule gains, and a missing molecule's site is as it was before the inhibitor came. Further bonds, cross-links and reactions of a molecule's leftover ligands are left out, and only a few sorts of loss were searched. A form that has given off a by-product is assumed not to return, though on a hydroxylated oxide it might, by taking a neighbouring OH's proton.", "the_inhibitor's_fate": {"oxidised TiN": {"r²SCAN+rVV10": ["stays", "reacts too slowly to stay", "reacts too slowly to stay"], "rev-vdW-DF2": ["reacts too slowly to stay", "reacts too slowly to stay", "reacts too slowly to stay"], "optB88-vdW": ["stays", "stays", "reacts too slowly to stay"]}, "SiO₂": {"r²SCAN+rVV10": ["reacts too slowly to stay", "reacts too slowly to stay", "reacts too slowly to stay"], "rev-vdW-DF2": ["reacts too slowly to stay", "reacts too slowly to stay", "reacts too slowly to stay"], "optB88-vdW": ["stays", "stays", "reacts too slowly to stay"], "HSE06-D3(BJ)": ["reacts too slowly to stay", "reacts too slowly to stay", "reacts too slowly to stay"], "ωB97M-V": ["reacts too slowly to stay", "reacts too slowly to stay", "reacts too slowly to stay"]}}, "log10_of_the_precursor's_uptake_on_oxidised TiN_over_that_on_SiO₂": {"without the inhibitor": {"r²SCAN+rVV10": [1.0, 1.8, 2.2], "rev-vdW-DF2": [2.0, 2.5, 2.8], "optB88-vdW": [0.0, 0.4, 1.0], "spread": [2.0, 2.1, 1.8]}}, "at_400_C": {"the inhibitor": "By r²SCAN+rVV10, on oxidised TiN the inhibitor reacts too slowly to stay, and on SiO₂ it reacts too slowly to stay. On oxidised TiN the inhibitor would react in about 10^2.3 s, so a longer dose or a slightly lower barrier would leave some of it. On oxidised TiN that is the result of our closed, ordered layer of O, and a disordered oxide may well take the inhibitor up. On SiO₂ the inhibitor would react in about 10^3.2 s, so a longer dose or a slightly lower barrier would leave some of it. By optB88-vdW, on oxidised TiN it stays. By optB88-vdW, on SiO₂ it stays.", "without the inhibitor": "By r²SCAN+rVV10, on oxidised TiN the precursor is taken up by reacting (O–H* + MoCl₅ → O–MoCl₄* + HCl), at about 10^4 s⁻¹. On SiO₂ the precursor is taken up by reacting (O–H* + MoCl₅ → O–MoCl₄* + HCl), at about 10^2 s⁻¹. On SiO₂ that reaction may have an easier way than the one that is given, so the rate may be too low. Its calculated uptake is at least tenfold faster on oxidised TiN by r²SCAN+rVV10 and rev-vdW-DF2, but within tenfold on the two by optB88-vdW. It's over 1 s⁻¹ on both by all 3 methods."}}, "run_times": {"about": "Measured hours of all the calculations that this pair draws on, most of which other records share. A card is a GPU.", "programs": ["dft", "dft", "PET-MAD-S 1.6.0", "dft-python", "simple-dftd3 1.7"], "r²SCAN+rVV10": {"core_hours": 2969.71}, "rev-vdW-DF2": {"core_hours": 304.57}, "optB88-vdW": {"core_hours": 269.26}, "HSE06-D3(BJ)": {"core_hours": 1.59, "card_hours": 0.29}, "ωB97M-V": {"core_hours": 0.5, "card_hours": 0.23}, "searches, and other runs": {"core_hours": 1101.66, "card_hours": 0.24}}}